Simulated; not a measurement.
{"material": "amorphous Sc₂Si₂O₇ on monolayer MoS₂", "family": "amorphous insulators on monolayer channels", "design": {"channel": "MoS2", "host": "Si", "guest": "Sc", "share": 0.5, "nitrogen": 0}, "what": "one periodic stack of amorphous Sc₂Si₂O₇ and monolayer MoS₂, with two interfaces", "formula": "Mo12Sc22H8O81S24Si22", "method": "A stack is periodic, with one perfect trigonal prismatic sheet of 12 formula units between the two faces of a film of the insulator. The film was melted and quenched alone by the learned potential PET-MAD, with every mass set to 25 u, and four hydrogens on each face, which extra anions balance (two H₂O in an oxide). Restraints kept it within 21 Å, the anions apart, and each hydrogen on an anion near its face. That potential, with D3's dispersion, laid the sheet on the film and set the stack's height. Then r²SCAN+rVV10 relaxed its atoms for up to about eight steps at Γ, and r²SCAN at one other k-point lined up the sheet and the film's middle by the potentials at their atoms. The insulator's edges are medians over 6 cells of the glass alone, which PET-MAD quenched and r²SCAN relaxed. They are from PBE0 with 1/ε∞ of exact exchange, in one snapshot of PET-MAD's zero-point and 300 K vibrations. The sheet is cut from the 2H crystal, as r²SCAN+rVV10 relaxes that. Its edges are the free sheet's in HSE06, each moved as spin–orbit coupling moves r²SCAN's. The code is our DFT code, but for the crystal, the spin–orbit shifts and the glass's ε∞, which are VASP's.", "check_against_measurements": {"summary": "This method failed its check, against 20 barriers for holes by photoemission on MoS₂ and WS₂ of one or more layers. A change of insulator was 1.31 eV off (root mean square), where 0.5 was allowed and predicting no change gives 1.28. The values were 1.0 eV off, and the worst, one each of TiO₂ and ZnO, 2.5 eV. Three changes of channel on silica were 0.95 eV off, against 0.57. Six conduction edges by internal photoemission were from 0.4 eV too low to 1.4 eV too high. These figures are from before hydrogen was tethered to the anions in the melt. The channel's gap, which the barrier for electrons subtracts, is unchecked, as are the density, the permittivity and the bonds.", "properties": {}}, "caveats": ["The barriers rest on the dipoles of the film's faces, which the potential and the assumed amount of hydrogen set, and the standard errors leave that out. The potential feels no long-range field, and nothing keeps a film unpolarised. So a stack's barriers are for the film's middle, between faces whose own can differ by 2 eV. An insulator that is grown on a sheet may meet it quite differently, and its screening of the sheet's gap isn't included.", "A stack has a gap if r²SCAN gives it over 0.3 eV at its one k-point. The others are averaged in, and the mean is unsound if they are the majority.", "By our own rule, a cell is partly crystallised if its cations' strongest Bragg peak is over half a perfect crystal's. Glassy ones have 0.15 to 0.4 of it, and some lie between.", "The hybrid's gaps of these glasses can miss those of real films by about 2 eV either way. Silica's is 9.9 eV against a measured 8.9 (Afanas'ev and Stesmans, 2000).", "The quick quench leaves defects in some films, such as molecules of water, or silicon with under four anions."], "against_photoemission": "This very pair wasn't compared. In the check's SiO₂ on monolayer MoS₂, the insulator's conduction edge over the channel's valence edge is 1.41 eV above one group's measured value. In the check's SiO₂ on multilayer MoS₂, the insulator's conduction edge over the channel's valence edge is 0.97 eV above one group's measured value. This design may miss by another amount.", "this_stack": {"electron_barrier_ev": 3.083, "hole_barrier_ev": 2.292, "r2scan_gap_at_one_k_point_ev": 2.111}, "mean_of_all_stacks": {"electron_barrier_ev": 2.617, "hole_barrier_ev": 2.756, "percent_with_a_gap": 100.0}, "partly_crystallised": false, "strongest_bragg_peak_of_the_cations": 0.189, "closest_pair_across_without_hydrogen": {"atoms": "S–O", "angstrom": 3.01}, "hydrogens_on_no_anion": 0, "quench_ps": 13.8, "structure_from_learned_potential": {"lattice_angstrom": [[11.0, 0.0, 0.0], [-5.5, 9.526, 0.0], [0.0, 0.0, 24.188]], "sites_fractional": [["Mo", 0.1638, 0.6783, 0.0616], ["S", 0.8322, 0.3453, 0.9966], ["S", 0.8297, 0.3453, 0.1254], ["Mo", 0.3304, 0.0103, 0.06], ["S", 0.9985, 0.6782, 0.9966], ["S", 0.997, 0.6786, 0.1253], ["Mo", 0.1647, 0.178, 0.0613], ["S", 0.8317, 0.8456, 0.9963], ["S", 0.8303, 0.843, 0.1251], ["Mo", 0.3306, 0.5117, 0.0606], ["S", 0.9979, 0.1788, 0.9987], ["S", 0.9978, 0.178, 0.1261], ["Mo", 0.4981, 0.8452, 0.0609], ["S", 0.1632, 0.5127, 0.9974], ["S", 0.1653, 0.5126, 0.1257], ["Mo", 0.4984, 0.3452, 0.0601], ["S", 0.1637, 0.0117, 0.9963], ["S", 0.164, 0.0109, 0.1246], ["Mo", 0.665, 0.6784, 0.06], ["S", 0.3303, 0.3445, 0.9965], ["S", 0.3319, 0.3458, 0.1249], ["Mo", 0.8302, 0.0103, 0.0617], ["S", 0.4965, 0.6785, 0.9957], ["S", 0.4987, 0.6784, 0.1245], ["Mo", 0.6655, 0.1783, 0.0603], ["S", 0.3302, 0.8425, 0.9969], ["S", 0.3316, 0.8456, 0.1253], ["Mo", 0.8312, 0.5117, 0.0607], ["S", 0.4983, 0.1779, 0.9958], ["S", 0.4982, 0.1767, 0.1232], ["Mo", 0.9971, 0.8443, 0.0605], ["S", 0.6654, 0.5119, 0.9959], ["S", 0.6647, 0.5128, 0.1245], ["Mo", 0.9972, 0.3456, 0.0618], ["S", 0.6652, 0.0119, 0.9968], ["S", 0.6639, 0.012, 0.1255], ["Sc", 0.1191, 0.8665, 0.2888], ["Si", 0.9766, 0.4318, 0.7728], ["O", 0.2375, 0.0489, 0.5346], ["Si", 0.7725, 0.988, 0.837], ["O", 0.1934, 0.8715, 0.7865], ["Sc", 0.2761, 0.1106, 0.6154], ["O", 0.2815, 0.3745, 0.2999], ["O", 0.3144, 0.7365, 0.6916], ["O", 0.4478, 0.079, 0.7904], ["O", 0.4501, 0.0331, 0.449], ["Si", 0.7176, 0.0719, 0.5754], ["O", 0.7767, 0.89, 0.455], ["O", 0.2971, 0.8342, 0.5912], ["Sc", 0.8709, 0.3069, 0.3334], ["Si", 0.5669, 0.3114, 0.3796], ["O", 0.1919, 0.895, 0.6783], ["O", 0.9811, 0.3164, 0.7315], ["O", 0.2194, 0.8044, 0.4892], ["O", 0.9616, 0.8088, 0.74], ["O", 0.4105, 0.2522, 0.3544], ["O", 0.663, 0.4484, 0.3404], ["O", 0.7754, 0.8746, 0.2697], ["O", 0.3491, 0.8836, 0.8748], ["O", 0.6152, 0.1896, 0.366], ["O", 0.3433, 0.3104, 0.5998], ["O", 0.6964, 0.3832, 0.5624], ["O", 0.3592, 0.3904, 0.7013], ["O", 0.306, 0.0157, 0.2407], ["Si", 0.9653, 0.4543, 0.4353], ["O", 0.6413, 0.7629, 0.3616], ["O", 0.9774, 0.1089, 0.3737], ["O", 0.2374, 0.7698, 0.279], ["Si", 0.3476, 0.9196, 0.8109], ["O", 0.8831, 0.7082, 0.8421], ["Sc", 0.7422, 0.4661, 0.7445], ["O", 0.4722, 0.2858, 0.2326], ["Si", 0.4584, 0.7874, 0.7262], ["Si", 0.2231, 0.4537, 0.339], ["O", 0.8179, 0.8959, 0.7982], ["Si", 0.1276, 0.9213, 0.736], ["O", 0.5868, 0.9267, 0.7024], ["O", 0.575, 0.933, 0.5547], ["Sc", 0.1234, 0.2303, 0.7163], ["O", 0.5705, 0.6114, 0.2702], ["O", 0.3112, 0.6096, 0.5383], ["O", 0.1793, 0.4021, 0.6459], ["O", 0.7223, 0.1669, 0.6296], ["O", 0.1259, 0.347, 0.8922], ["O", 0.4956, 0.6636, 0.7336], ["Sc", 0.5998, 0.2698, 0.6352], ["Si", 0.5356, 0.0348, 0.3956], ["O", 0.798, 0.8239, 0.6492], ["O", 0.07, 0.4161, 0.3206], ["Sc", 0.3993, 0.9766, 0.5322], ["O", 0.5076, 0.8172, 0.2822], ["O", 0.1217, 0.5311, 0.46], ["O", 0.4134, 0.8195, 0.7883], ["Si", 0.3601, 0.7724, 0.3135], ["O", 0.1578, 0.0781, 0.7413], ["O", 0.6579, 0.9941, 0.4052], ["O", 0.5808, 0.3455, 0.4435], ["O", 0.6356, 0.877, 0.8714], ["Sc", 0.6326, 0.4862, 0.5002], ["O", 0.8387, 0.0305, 0.584], ["Sc", 0.2329, 0.8893, 0.4193], ["O", 0.0912, 0.637, 0.6298], ["Si", 0.497, 0.2043, 0.7459], ["Sc", 0.4354, 0.4734, 0.7733], ["Si", 0.3407, 0.4286, 0.6371], ["O", 0.4958, 0.7415, 0.4545], ["O", 0.9102, 0.0851, 0.6898], ["O", 0.1135, 0.0488, 0.2995], ["O", 0.4628, 0.1253, 0.5869], ["Si", 0.1228, 0.0384, 0.4912], ["O", 0.22, 0.3423, 0.7898], ["Si", 0.9061, 0.9889, 0.6369], ["Si", 0.2271, 0.7803, 0.6503], ["O", 0.8671, 0.4595, 0.4851], ["O", 0.364, 0.5593, 0.8476], ["O", 0.9512, 0.5249, 0.7274], ["O", 0.0706, 0.0459, 0.6284], ["O", 0.7868, 0.6554, 0.441], ["O", 0.9617, 0.417, 0.5751], ["O", 0.7033, 0.6301, 0.7622], ["Si", 0.6228, 0.7656, 0.2926], ["O", 0.4678, 0.5119, 0.5], ["O", 0.8345, 0.3726, 0.8115], ["O", 0.9096, 0.7128, 0.2809], ["O", 0.7174, 0.7033, 0.535], ["O", 0.9232, 0.5071, 0.38], ["Sc", 0.8603, 0.6395, 0.3628], ["Sc", 0.1549, 0.6421, 0.5408], ["O", 0.3202, 0.6267, 0.3472], ["Si", 0.6312, 0.8344, 0.4178], ["Sc", 0.1977, 0.1815, 0.3648], ["O", 0.9025, 0.0795, 0.8805], ["O", 0.755, 0.0979, 0.7995], ["O", 0.4751, 0.586, 0.6218], ["Sc", 0.648, 0.6489, 0.6751], ["O", 0.1147, 0.5082, 0.8115], ["O", 0.2347, 0.3876, 0.3992], ["O", 0.063, 0.1454, 0.4908], ["Sc", 0.3198, 0.5355, 0.4606], ["Sc", 0.906, 0.1206, 0.4455], ["O", 0.4179, 0.1726, 0.6877], ["O", 0.0724, 0.7977, 0.3672], ["O", 0.403, 0.9016, 0.3616], ["Sc", 0.9273, 0.0579, 0.2933], ["Si", 0.8195, 0.3567, 0.5392], ["O", 0.5276, 0.3485, 0.7777], ["Sc", 0.4801, 0.4128, 0.29], ["Sc", 0.4384, 0.7645, 0.8723], ["Sc", 0.7492, 0.1118, 0.716], ["O", 0.8383, 0.1688, 0.2812], ["Si", 0.8241, 0.7817, 0.4845], ["Sc", 0.0226, 0.4424, 0.6536], ["O", 0.6584, 0.2488, 0.7234], ["O", 0.6753, 0.4798, 0.671], ["O", 0.9875, 0.8765, 0.4976], ["Sc", 0.5203, 0.6979, 0.5465], ["Si", 0.8428, 0.7669, 0.7872], ["O", 0.7692, 0.1904, 0.5238], ["O", 0.1914, 0.05, 0.4291], ["O", 0.9037, 0.2904, 0.419], ["Si", 0.2016, 0.4355, 0.8375], ["H", 0.3633, 0.9761, 0.2305], ["H", 0.8426, 0.7275, 0.2601], ["H", 0.5375, 0.3116, 0.2026], ["H", 0.3644, 0.1207, 0.2369], ["H", 0.7881, 0.2703, 0.818], ["H", 0.9825, 0.7436, 0.8483], ["H", 0.9069, 0.0258, 0.9111], ["H", 0.0453, 0.2525, 0.8872]]}, "structure_after_r2scan": {"lattice_angstrom": [[11.0, 0.0, 0.0], [-5.5, 9.526, 0.0], [0.0, 0.0, 24.188]], "sites_fractional": [["Mo", 0.2167, 0.6813, 0.0643], ["S", 0.8842, 0.3483, 0.9992], ["S", 0.8832, 0.3483, 0.1287], ["Mo", 0.3833, 0.0141, 0.0626], ["S", 0.0503, 0.6809, 0.9991], ["S", 0.0498, 0.682, 0.1285], ["Mo", 0.2172, 0.1817, 0.0635], ["S", 0.8829, 0.8485, 0.9992], ["S", 0.8839, 0.8473, 0.1285], ["Mo", 0.3833, 0.5152, 0.0638], ["S", 0.0497, 0.1813, 0.0003], ["S", 0.051, 0.1818, 0.1289], ["Mo", 0.5511, 0.8481, 0.0645], ["S", 0.217, 0.516, 0.9998], ["S", 0.2171, 0.5151, 0.129], ["Mo", 0.5495, 0.348, 0.0633], ["S", 0.2165, 0.0149, 0.9984], ["S", 0.217, 0.0148, 0.1272], ["Mo", 0.7165, 0.6811, 0.0638], ["S", 0.3831, 0.3489, 0.9987], ["S", 0.3831, 0.3487, 0.1278], ["Mo", 0.8832, 0.0146, 0.0647], ["S", 0.5498, 0.6817, 0.9993], ["S", 0.5504, 0.6811, 0.1288], ["Mo", 0.7176, 0.1814, 0.0637], ["S", 0.3847, 0.8451, 0.9991], ["S", 0.3836, 0.849, 0.1284], ["Mo", 0.8833, 0.5146, 0.0638], ["S", 0.551, 0.1816, 0.9986], ["S", 0.5498, 0.18, 0.127], ["Mo", 0.0502, 0.8482, 0.0632], ["S", 0.7169, 0.5149, 0.9992], ["S", 0.7158, 0.5138, 0.1284], ["Mo", 0.0503, 0.3487, 0.0642], ["S", 0.7169, 0.0143, 0.0001], ["S", 0.717, 0.0153, 0.1293], ["Sc", 0.106, 0.8581, 0.2884], ["Si", 0.9602, 0.4345, 0.7709], ["O", 0.2221, 0.0474, 0.5345], ["Si", 0.7585, 0.9882, 0.8405], ["O", 0.1757, 0.8723, 0.7836], ["Sc", 0.263, 0.1163, 0.6142], ["O", 0.2689, 0.3664, 0.2984], ["O", 0.2945, 0.7405, 0.6926], ["O", 0.4294, 0.0834, 0.7899], ["O", 0.4357, 0.0275, 0.4473], ["Si", 0.7045, 0.0754, 0.5751], ["O", 0.7639, 0.8867, 0.4533], ["O", 0.2855, 0.8348, 0.5908], ["Sc", 0.8612, 0.3024, 0.3314], ["Si", 0.5524, 0.3066, 0.3793], ["O", 0.1751, 0.8996, 0.6757], ["O", 0.9652, 0.3191, 0.73], ["O", 0.2045, 0.805, 0.4894], ["O", 0.9459, 0.8221, 0.7369], ["O", 0.3957, 0.2466, 0.3543], ["O", 0.6465, 0.4442, 0.3401], ["O", 0.7599, 0.8654, 0.2666], ["O", 0.3265, 0.8871, 0.8739], ["O", 0.6006, 0.1853, 0.3647], ["O", 0.3294, 0.3155, 0.5984], ["O", 0.6849, 0.3873, 0.5616], ["O", 0.3402, 0.3925, 0.7], ["O", 0.3077, 0.0108, 0.2496], ["Si", 0.9513, 0.4525, 0.4327], ["O", 0.6306, 0.7602, 0.3599], ["O", 0.9628, 0.1029, 0.3718], ["O", 0.22, 0.7554, 0.2788], ["Si", 0.3288, 0.9236, 0.8098], ["O", 0.8647, 0.6739, 0.8289], ["Sc", 0.7262, 0.4723, 0.7455], ["O", 0.475, 0.2754, 0.2337], ["Si", 0.4404, 0.7911, 0.7258], ["Si", 0.2105, 0.446, 0.3374], ["O", 0.812, 0.8897, 0.8106], ["Si", 0.1136, 0.9282, 0.7338], ["O", 0.5691, 0.9292, 0.701], ["O", 0.5624, 0.9357, 0.5544], ["Sc", 0.1064, 0.2319, 0.7154], ["O", 0.5539, 0.6024, 0.2699], ["O", 0.297, 0.6101, 0.5351], ["O", 0.1626, 0.4069, 0.6438], ["O", 0.7103, 0.1715, 0.6293], ["O", 0.1057, 0.3577, 0.8915], ["O", 0.4752, 0.6658, 0.7326], ["Sc", 0.5871, 0.2742, 0.6347], ["Si", 0.5215, 0.0299, 0.3939], ["O", 0.7844, 0.8273, 0.6468], ["O", 0.0597, 0.412, 0.3173], ["Sc", 0.3855, 0.9787, 0.5319], ["O", 0.4923, 0.8089, 0.2807], ["O", 0.1081, 0.5337, 0.4569], ["O", 0.3992, 0.8264, 0.7882], ["Si", 0.3456, 0.763, 0.3128], ["O", 0.1492, 0.0863, 0.7415], ["O", 0.6459, 0.9917, 0.4029], ["O", 0.5675, 0.3406, 0.4433], ["O", 0.617, 0.8826, 0.8738], ["Sc", 0.6136, 0.4835, 0.499], ["O", 0.8278, 0.0372, 0.5839], ["Sc", 0.219, 0.883, 0.4184], ["O", 0.0751, 0.6391, 0.6286], ["Si", 0.4808, 0.2091, 0.7452], ["Sc", 0.4168, 0.4776, 0.7718], ["Si", 0.3233, 0.4319, 0.6357], ["O", 0.4833, 0.7419, 0.4526], ["O", 0.892, 0.0834, 0.6913], ["O", 0.0983, 0.0398, 0.2983], ["O", 0.4505, 0.1298, 0.586], ["Si", 0.1072, 0.0332, 0.4902], ["O", 0.2035, 0.3479, 0.7897], ["Si", 0.8923, 0.9932, 0.6369], ["Si", 0.2104, 0.783, 0.6491], ["O", 0.8519, 0.4569, 0.4819], ["O", 0.346, 0.5669, 0.8479], ["O", 0.932, 0.5259, 0.7257], ["O", 0.0589, 0.0565, 0.6303], ["O", 0.7726, 0.6519, 0.4396], ["O", 0.949, 0.4205, 0.5723], ["O", 0.6853, 0.6385, 0.7581], ["Si", 0.6081, 0.7579, 0.291], ["O", 0.4509, 0.5107, 0.4973], ["O", 0.8205, 0.372, 0.8109], ["O", 0.8954, 0.7099, 0.2794], ["O", 0.7007, 0.6999, 0.5334], ["O", 0.9082, 0.5018, 0.3766], ["Sc", 0.8445, 0.6351, 0.3612], ["Sc", 0.1403, 0.642, 0.5397], ["O", 0.3092, 0.6191, 0.3477], ["Si", 0.6192, 0.8321, 0.4159], ["Sc", 0.1817, 0.1735, 0.3637], ["O", 0.8861, 0.0901, 0.8838], ["O", 0.7429, 0.0917, 0.7986], ["O", 0.4582, 0.5891, 0.6205], ["Sc", 0.6323, 0.6522, 0.6727], ["O", 0.1001, 0.5155, 0.8084], ["O", 0.2177, 0.3796, 0.3979], ["O", 0.0469, 0.1397, 0.4892], ["Sc", 0.3048, 0.5351, 0.4573], ["Sc", 0.8919, 0.117, 0.4435], ["O", 0.4039, 0.1776, 0.6865], ["O", 0.0572, 0.7916, 0.3664], ["O", 0.39, 0.895, 0.3599], ["Sc", 0.9123, 0.0486, 0.2916], ["Si", 0.8055, 0.3588, 0.537], ["O", 0.5115, 0.354, 0.7767], ["Sc", 0.4673, 0.4037, 0.2885], ["Sc", 0.4191, 0.7715, 0.8723], ["Sc", 0.7324, 0.1141, 0.7159], ["O", 0.8239, 0.1602, 0.2803], ["Si", 0.8093, 0.7776, 0.4834], ["Sc", 0.0038, 0.4436, 0.6518], ["O", 0.6429, 0.2529, 0.7238], ["O", 0.659, 0.4823, 0.6709], ["O", 0.9722, 0.8714, 0.4979], ["Sc", 0.5038, 0.6987, 0.544], ["Si", 0.8284, 0.7657, 0.7849], ["O", 0.7532, 0.1918, 0.523], ["O", 0.1755, 0.0423, 0.4283], ["O", 0.8936, 0.2887, 0.4171], ["Si", 0.1846, 0.4427, 0.8366], ["H", 0.3608, 0.9673, 0.2381], ["H", 0.8318, 0.7332, 0.2603], ["H", 0.5596, 0.2858, 0.2179], ["H", 0.3673, 0.1149, 0.243], ["H", 0.7745, 0.2703, 0.8175], ["H", 0.9621, 0.7108, 0.8384], ["H", 0.9108, 0.0413, 0.9106], ["H", 0.0232, 0.2638, 0.8878]]}, "definitions": "The barrier for holes is the channel's valence edge less the insulator's, and that for electrons is the insulator's conduction edge less the channel's. By our own rule, the glass's valence edge passes over one filled level for every 20 anions, which in oxides usually puts it 0.2 to 0.7 eV under the highest, and with nitrogen can put it further. Its conduction edge passes over up to as many empty levels that are spread over fewer than ten atoms.", "run_times": ["r²SCAN and HSE06 on the channel in our DFT code, 2 runs (3 to 12 atoms): 8 to 30 s each on 16 vCPUs (AMD EPYC, Intel Xeon).", "melt, quench and vibrations of the glass with PET-MAD, 6 runs (110 atoms): 1,724 to 2,504 s each on 4 vCPUs (AMD EPYC).", "r²SCAN relaxation of the glass in our DFT code, 6 runs (110 atoms): 144 to 370 s each on 16 vCPUs (AMD EPYC, Intel Xeon).", "levels of the glass in our DFT code, once with HSE06 and twice with dielectric-dependent PBE0, 6 runs (110 atoms): 204 to 1,012 s each on 16 vCPUs (AMD EPYC).", "melt and quench of the film with PET-MAD, 16 runs (133 atoms): 1,835 to 2,863 s each on 4 vCPUs (AMD EPYC).", "relaxation of the sheet on the film with PET-MAD and D3, 16 runs (169 atoms): 465 to 629 s each on 4 vCPUs (AMD EPYC).", "r²SCAN+rVV10 relaxation of the stack in our DFT code, 16 runs (169 atoms): 57 to 307 s each on 16 vCPUs (AMD EPYC, Intel Xeon)."]}